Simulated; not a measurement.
{"material": "amorphous Ta₄₂Hf₃₉Al₁₉ oxide", "nominal_atomic_percent": {"Al": 6.1, "Hf": 12.52, "O": 67.9, "Ta": 13.48}, "how_its_cells_were_made": "The learned potential PET-MAD-S 1.6 cooled 6 melts of about 102 atoms (starting temperature 4300 to 4500 K) at 95 to 99 K/ps, with its pressure corrected to DFT's, to 45% of their starting temperature, and then to 300 K in a few ps. VASP, in r²SCAN+rVV10 without spin, then relaxed each glass's atoms and volume at 0 K. Springs kept the hot anions from pairing. So fast a quench leaves more disorder than a real glass has, and the composition may really crystallise or unmix.", "cell": "Number 5 of 6. One cell's values scatter about the glass's.", "atoms_in_the_cell": {"Al": 6, "Hf": 13, "O": 70, "Ta": 14}, "structure": {"method": "A learned potential's quench, last relaxed in r²SCAN+rVV10 by our DFT code.", "cubic_cell_side_angstrom": 10.899, "positions_angstrom": {"Al": [[4.15, 1.61, 5.56], [6.88, 10.06, 2.61], [2.28, 1.06, 0.32], [1.38, 8.1, 4.02], [4.26, 5.61, 6.36], [0.22, 7.32, 1.8]], "Hf": [[1.35, 7.39, 6.92], [8.91, 10.58, 5.59], [10.5, 7.07, 9.81], [10.19, 5.93, 4.66], [4.11, 3.55, 0.41], [8.43, 1.57, 8.3], [5.33, 0.27, 10.85], [7.47, 4.93, 9.94], [8.69, 9.58, 10.77], [1.14, 4.29, 1.61], [5.21, 2.82, 8.45], [7.14, 4.71, 6.21], [8.79, 1.77, 0.99]], "O": [[4.1, 1.77, 10.09], [5.14, 9.68, 6.15], [8.99, 0.6, 10.04], [3.14, 2.99, 5.74], [5.45, 1.71, 4.38], [7.29, 3.23, 7.71], [8.93, 4.15, 5.02], [0.66, 2.62, 5.4], [0.13, 8.88, 2.81], [2.54, 9.33, 3.22], [9.89, 1.76, 2.83], [1.87, 8.09, 0.91], [8.21, 5.18, 0.92], [8.4, 8.79, 6.23], [5.19, 4.26, 6.96], [4.11, 7.25, 2.67], [6.97, 0.39, 1.26], [4.81, 1.22, 7.16], [7.17, 5.89, 8.06], [4.94, 2.05, 1.57], [8.61, 7.99, 9.34], [7.61, 2.76, 2.33], [5.0, 4.51, 2.22], [6.74, 6.66, 3.03], [10.57, 3.06, 0.64], [5.09, 8.88, 0.58], [7.6, 8.79, 1.57], [7.51, 0.09, 7.19], [6.85, 9.81, 9.97], [2.71, 8.13, 5.34], [8.45, 3.02, 10.16], [6.37, 1.18, 9.15], [4.58, 9.95, 9.18], [2.89, 5.26, 0.47], [5.21, 9.71, 3.23], [9.69, 7.81, 0.7], [6.24, 4.29, 4.36], [10.27, 7.22, 7.71], [3.7, 4.1, 9.15], [9.46, 5.29, 9.37], [0.29, 5.88, 0.64], [5.61, 6.43, 5.51], [4.22, 7.0, 9.64], [3.01, 6.16, 7.43], [1.14, 4.54, 9.32], [3.44, 10.65, 0.78], [5.88, 3.83, 10.22], [9.48, 6.68, 2.92], [2.23, 2.8, 0.64], [1.4, 0.75, 9.72], [8.54, 6.25, 5.96], [6.76, 6.79, 10.76], [10.69, 9.25, 9.84], [0.05, 4.22, 3.51], [1.31, 0.61, 1.8], [3.19, 0.24, 5.02], [2.48, 3.72, 3.02], [9.55, 10.72, 1.37], [6.38, 8.4, 7.98], [1.55, 9.35, 7.55], [7.95, 10.46, 3.9], [10.21, 2.61, 8.24], [3.49, 5.37, 4.76], [8.79, 1.73, 5.81], [1.15, 6.55, 3.15], [10.01, 0.09, 7.54], [1.47, 7.13, 9.09], [0.95, 5.41, 5.8], [10.69, 0.1, 4.64], [0.14, 7.78, 5.28]], "Ta": [[5.07, 5.93, 3.62], [0.52, 10.44, 8.61], [2.76, 5.71, 9.47], [10.44, 3.68, 9.69], [5.8, 10.42, 7.8], [8.29, 7.48, 7.48], [8.04, 6.86, 1.72], [10.85, 10.78, 2.75], [3.97, 9.54, 4.7], [1.93, 4.03, 4.78], [5.73, 8.08, 9.83], [9.93, 2.59, 4.56], [5.92, 2.87, 3.01], [3.39, 8.81, 1.58]]}}, "density": {"method": "The volume that VASP's r²SCAN+rVV10 gave after the learned potential's quench.", "known_error": "It was 4% from the measured density (root mean square) in 45 oxide glasses and dense films.", "g_per_cm3": 7.87}, "thermal_conductivity": {"method": "Calculated by the harmonic theory of Allen and Feldman, in r²SCAN+rVV10 without spin, by our plane-wave PAW DFT code. That relaxed the cell's atoms again at its volume, to 0.003 eV/Å, and found its force constants by perturbation theory, at 500 eV and Γ. They were interpolated to 4×4×4 wavevectors, with the long-ranged forces of the Born charges. A mode's diffusivity sums its couplings to the others by the heat flux, and we gave that sum's delta function a Gaussian's standard deviation of 1.1 meV, which is four spacings of the lower half of the modes. The modes have Bose–Einstein statistics, and the structure is frozen at every temperature. Anharmonicity, the long free paths of sound waves, any electrons' heat and a film's interfaces are left out.", "known_error": "It usually reads low, and it failed its check on films. For about 55 bulk oxide glasses at room temperature, it gave a median 0.8 of the measured value, and 0.65 to 1.1 for eight in ten. About a quarter of those were measured as diffusivities, which we multiplied by our own heat capacities. For 19 oxide and nitride films the median was 0.8 too, but that range was 0.5 to 1.6, and it predicted the changes between one laboratory's films no better than assuming none. In–Zn and In–Ga–Zn oxides read 0.45 to 0.75, and no oxide of Hf or Zr could be checked. Other temperatures are nearly unchecked, and the cold values can be much lower still, as Si₃N₄'s was at 100 K.", "at_300_k_w_per_m_k": 0.78, "along_x_y_and_z_at_300_k_w_per_m_k": [0.788, 0.782, 0.771], "by_temperature_w_per_m_k": {"100 K": 0.384, "150 K": 0.526, "200 K": 0.635, "250 K": 0.718, "300 K": 0.78, "400 K": 0.862, "500 K": 0.91, "600 K": 0.939}}, "dielectric_response": {"method": "Perturbation theory in r²SCAN+rVV10 by our DFT code, on a shifted 2×2×2 mesh, with the ions' part from the harmonic modes at Γ. One soft mode can dominate that part in a cell.", "known_error": "These weren't themselves checked against measurements. In 356 oxide cells both constants were a median 2% above those of a method in VASP, whose static constant erred by about 25% against measured oxides. That one was 1.6 to 1.8 times too high for five of nine films with much La or Zr, and only 0.4 to 0.6 of the four highest measured constants, those of Nb₂O₅, SrTa₂O₆, LaLuO₃ and a bismuth borate.", "electronic_dielectric_constant": 4.1, "static_dielectric_constant": 20.3, "mean_born_charges_e": {"Al": 3.2, "Hf": 5.1, "O": -2.36, "Ta": 5.68}}, "run_times": ["r²SCAN+rVV10 relaxation, perturbation theory with a field and Allen–Feldman sums in our DFT code (103 atoms): 854 s on 16 vCPUs (AMD EPYC)."]}